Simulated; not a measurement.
{"formula": "Na5IO4Cl2", "space_group": "Amm2", "property": "electric field gradients and quadrupole couplings", "method": {"name": "r²SCAN", "program": "dft", "known_error": "In our tests on 74 crystals, 83 quadrupole couplings of various elements lay typically 10% from the measured ones, and within 25% four times in five, though small ones can be far off."}, "notes": ["The gradients are for atoms at rest. Vzz is the tensor's principal value of largest size. A coupling is the size of eQVzz/h, for the isotope's tabulated quadrupole moment Q (Stone, IAEA, INDC(NDS)-0833, 2021). A site's number counts its element's sites in the structure's order.", "Spin–orbit coupling is left out, which can move the gradients at and beside I. In our tests it moved some heavy elements' by next to nothing, and Bi's in Bi₂Se₃ by over half.", "The remaining notes are on the crystal's structure and ground state.", "The gap in r²SCAN is typically 20 to 30% too narrow, by our tests."], "caution": "Some of these results are doubtful; see the notes after them.", "structure": {"cell": {"a": 6.905, "b": 10.681, "c": 6.294}, "sites": [["Na", "2a", 0, 0, 0], ["Na", "8f", 0.2811, 0.198, 0.35], ["I", "2b", 0.5, 0, 0.0216], ["Cl", "4d", 0, 0.1661, 0.6639], ["O", "4c", 0.2834, 0, 0.1951], ["O", "4e", 0.5, 0.1824, 0.0472]], "relaxed_in": "r²SCAN", "starting_structure": "a calculated one from the Alexandria database"}, "values": {"sites": {"Na1": {"Vzz_1e21_V_per_m2": 1.11, "asymmetry": 0.49, "isotope": "23Na", "quadrupole_coupling_size_MHz": 2.79, "highest_NQR_line_MHz": 1.45}, "Na2": {"Vzz_1e21_V_per_m2": 1.25, "asymmetry": 0.97, "isotope": "23Na", "quadrupole_coupling_size_MHz": 3.15, "highest_NQR_line_MHz": 1.8}, "I": {"Vzz_1e21_V_per_m2": -48.4, "asymmetry": 0.14, "isotope": "127I", "quadrupole_coupling_size_MHz": 806, "highest_NQR_line_MHz": 241}, "Cl": {"Vzz_1e21_V_per_m2": -2.42, "asymmetry": 0.63, "Vzz_axis": "at 47° to its shortest bond (to Na)", "isotope": "35Cl", "quadrupole_coupling_size_MHz": 4.78, "highest_NQR_line_MHz": 2.55}, "O1": {"Vzz_1e21_V_per_m2": 15.2, "asymmetry": 0.46, "isotope": "17O", "quadrupole_coupling_size_MHz": 9.39, "highest_NQR_line_MHz": 2.72}, "O2": {"Vzz_1e21_V_per_m2": 9.91, "asymmetry": 0.12, "isotope": "17O", "quadrupole_coupling_size_MHz": 6.14, "highest_NQR_line_MHz": 1.84}}}, "ground_state": {"method": "r²SCAN", "program": "dft", "energy_above_hull_meV_per_atom": 94, "magnetic_order": "none"}, "notes_on_the_results": {"notes": ["By Löwdin's projections, Cl's p orbital along the axis of Vzz holds 1.94 electrons, and the two across it 1.92 each on average. These counts move charge from anions to cations, so they compare only between sites with like neighbours, and to about 0.03 electron. In our tests an imbalance of under 0.2 electron followed the gradient poorly.", "Where the asymmetry is near 1, Vzz's sign and axis say little."]}, "run_times": {"this_property": ["r²SCAN single point with electric field gradients (12 atoms, 180 k-points): 25 s on 4 vCPUs (Intel Xeon).", "r²SCAN single point (12 atoms, 180 k-points): 27 s on 4 vCPUs (Intel Xeon).", "Together these used 3.5 vCPU-minutes."]}}